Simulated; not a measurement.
{"formula": "Ba2P2TeO9", "space_group": "P-1", "property": "Seebeck coefficient against doping and temperature", "of": {"carriers": "holes"}, "method": {"name": "Boltzmann equation at a constant relaxation time, on r²SCAN's bands with spin–orbit coupling", "program": "The DFT code and BoltzTraP2 26.3.1", "known_error": "In our only tests with gaps over 1 eV in r²SCAN, on three oxides and TiCoSb, whose gaps reach 2.2 eV, it fell short of all 14 measured coefficients, typically by a third. Our checks add no k-points between the lines that a note describes, so a value can occasionally be off by several times what they show, above all where many bands cross near an edge, as in a supercell."}, "notes": ["Each mass is that of one parabolic band with as many holes and the same conductivity or Seebeck coefficient.", "The values without an axis are for grains of all orientations side by side. In so low a symmetry the axes are the conductivity's principal ones, which are found anew at each doping and temperature.", "While one sign of carrier conducts, the coefficient depends on how the relaxation time changes with energy, and not on its length. The second set of values has scattering in proportion to the density of states, which in doped crystals missed measurements by more, nearly always falling short, and sometimes had the wrong sign.", "The highest power factor is sought among the dopings of 10¹⁷ to 10²¹ per cm³ that give the coefficient the carriers' own sign, and leave the Fermi level within 0.5 eV of the gap.", "Doping only moves the Fermi level in the static crystal's bands, which is crude at 10²¹ per cm³. Phonon drag and polarons are left out, and whether the crystal can be so doped or so heated isn't calculated.", "The remaining notes are on the crystal's structure and ground state.", "The gap in r²SCAN is typically 20 to 30% too narrow, by our tests."], "values": {"net_doping_per_cm3": [1e+18, 1e+19, 1e+20, 1e+21], "seebeck_coefficient_microvolt_per_K": {"300 K": [688, 489, 291, 93], "600 K": [734, 536, 337, 135], "900 K": [767, 569, 370, 171]}, "seebeck_coefficient_with_scattering_by_density_of_states_microvolt_per_K": {"300 K": [654, 456, 259, 70], "600 K": [711, 513, 314, 113], "900 K": [746, 547, 349, 149]}, "seebeck_coefficient_by_axis_microvolt_per_K": {"best conducting": {"300 K": [692, 494, 296, 101], "600 K": [736, 538, 339, 135], "900 K": [764, 565, 366, 165]}, "second": {"300 K": [677, 479, 280, 76], "600 K": [727, 529, 330, 131], "900 K": [768, 570, 372, 176]}, "third": {"300 K": [686, 488, 289, 90], "600 K": [738, 540, 341, 143], "900 K": [787, 588, 390, 198]}}, "conductivity_over_relaxation_time_1e18_per_ohm_m_s": {"300 K": [0.0058, 0.058, 0.57, 4.6], "600 K": [0.0036, 0.036, 0.35, 2.9], "900 K": [0.0024, 0.023, 0.23, 2.0]}, "conductivity_over_relaxation_time_by_axis_1e18_per_ohm_m_s": {"best conducting": {"300 K": [0.011, 0.11, 1.1, 8.9], "600 K": [0.0069, 0.068, 0.67, 5.6], "900 K": [0.0045, 0.045, 0.44, 3.8]}, "second": {"300 K": [0.0049, 0.049, 0.48, 3.6], "600 K": [0.0028, 0.028, 0.27, 2.1], "900 K": [0.0018, 0.018, 0.18, 1.5]}, "third": {"300 K": [0.0018, 0.018, 0.18, 1.4], "600 K": [0.0011, 0.011, 0.11, 0.89], "900 K": [0.00077, 0.0077, 0.076, 0.66]}}, "fermi_level_below_the_valence_band_top_eV": {"300 K": [-0.15, -0.09, -0.03, 0.05], "600 K": [-0.36, -0.24, -0.12, 0.01], "900 K": [-0.59, -0.41, -0.23, -0.04]}, "conductivity_mass_in_electron_masses": {"300 K": [4.8, 4.8, 4.9, 6.1], "600 K": [7.8, 7.9, 8.0, 9.8], "900 K": [12, 12, 12, 14]}, "seebeck_mass_in_electron_masses": {"300 K": [4.5, 4.5, 4.4, 3.3], "600 K": [3.2, 3.2, 3.2, 2.6], "900 K": [2.8, 2.8, 2.8, 2.5]}, "highest_power_factor_over_relaxation_time_1e10_W_per_m_K2_s": {"300 K": 6.4, "600 K": 6.2, "900 K": 5.9}, "doping_at_that_power_factor_per_cm3": {"300 K": 3e+20, "600 K": 5e+20, "900 K": 7e+20}, "seebeck_coefficient_at_that_power_factor_microvolt_per_K": {"300 K": 186, "600 K": 196, "900 K": 201}, "gap_of_these_bands_eV": 4.12}, "structure": {"cell": {"a": 6.955, "b": 7.407, "c": 8.934, "alpha": 76.84, "beta": 80.1, "gamma": 75.66}, "sites": [["Ba", "2i", 0.1027, 0.3834, 0.2434], ["Ba", "2i", 0.3673, 0.8052, 0.4173], ["P", "2i", 0.1381, 0.1213, 0.6463], ["P", "2i", 0.3775, 0.5193, 0.8172], ["Te", "2i", 0.3525, 0.8883, 0.9555], ["O", "2i", 0.0366, 0.7083, 0.3494], ["O", "2i", 0.0687, 0.9352, 0.6745], ["O", "2i", 0.199, 0.5261, 0.94], ["O", "2i", 0.2767, 0.1104, 0.7763], ["O", "2i", 0.2799, 0.149, 0.4942], ["O", "2i", 0.3302, 0.5211, 0.6568], ["O", "2i", 0.3792, 0.0726, 0.0998], ["O", "2i", 0.4476, 0.6544, 0.1439], ["O", "2i", 0.4688, 0.6999, 0.8051]], "relaxed_in": "r²SCAN", "starting_structure": "a calculated one from the Materials Project"}, "ground_state": {"method": "r²SCAN", "program": "dft", "energy_above_hull_meV_per_atom": 0, "magnetic_order": "none"}, "notes_on_the_results": {"notes": ["The bands have a gap of 4.12 eV, against a gap of 4.15 eV without spin–orbit coupling.", "Within 0.3 eV of their top, the valence bands have maxima at the zone-boundary point k = (0.5, 0.5, 0.5) (one valley), at the zone-boundary point k = (0.5, 0.5, 0) (one valley, 0.15 eV lower), at the zone-boundary point k = (0, 0.5, 0.5) (one valley, 0.25 eV lower) and at the zone-boundary point k = (0.5, 0.5, 0) (one valley, 0.30 eV lower). Here k is in the reciprocal axes of the conventional cell. Valleys with a barrier of under 15 meV between them count as one. Where two bands cross, the interpolation can make the crossing look like a valley.", "The sums count the calculated bands' states within 1.2 eV of the band edges, with BoltzTraP2's limit on the Fermi function's argument (fd._FD_XMAX) set to 60. For the second set, our script finds the mean squared velocity at each energy in bins of 0.005 meV, on up to eight randomly shifted k-meshes.", "BoltzTraP2 interpolated the bands from 971 k-points that symmetry leaves distinct, and misses further points near the edges by about 1 meV. The crystal's lattice planes lie up to 8.6 Å apart, so each k-point near a band edge was put on a line of 16 across the zone, at right angles to those planes. As a check, the sums were repeated with lines of half as many, and with a Fourier series that is smoother from one line to the next, each time with other random shifts. That changes the given tables of Seebeck coefficients and conductivities by 1% or less, with a coefficient's size taken as at least 86 μV/K and at most 500."]}, "run_times": {"this_property": ["r²SCAN+SOC single point with band energies, 2 runs (28 atoms, 24 k-points): 63 s (bands at 51 k-points) and 2.2 min (bands at 148 k-points) on 16 vCPUs (AMD EPYC).", "r²SCAN+SOC single point with band energies, 5 runs (28 atoms, 24 k-points): from 81 s to 7.0 min (both of those: bands at 163 k-points) on 16 vCPUs (Intel Xeon), summing to 20 min.", "BoltzTraP2, band interpolation and Boltzmann transport, 3 runs (28 atoms, 17 bands): from 23 s to 28 s (both of those: 971 irreducible k-points) on 4 vCPUs (AMD EPYC), summing to 75 s.", "BoltzTraP2, band interpolation and search for valleys (28 atoms, 17 bands, 163 irreducible k-points): 2 s on 4 vCPUs (AMD EPYC).", "Together these used 6.3 vCPU-hours."]}}